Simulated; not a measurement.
{"formula": "HgCdTe2", "space_group": "P3m1", "property": "point defect", "of": {"defect": "Li on Cd's site"}, "method": {"name": "r²SCAN+rVV10 supercell at one k-point, searched from several starting structures in PBEsol, corrected for its size, and set against HSE06's band edges", "program": "VASP 6.6.1, with our DFT code for the band edges and the permittivity, and pydefect 0.10.1 for the correction", "known_error": "Twenty-four acceptors' levels were 0.26 eV from measured ones on average, and mostly too deep; formation energies were 0.5 eV off for Schottky and Frenkel pairs, nearly all in halides, and a like calculation of neutral oxygen vacancies was 0.8 eV off."}, "notes": ["Only the nearest neighbours are listed, so longer bonds may be left out.", "The remaining notes are on the crystal's structure and ground state.", "With spin–orbit coupling a gap in r²SCAN+rVV10 is usually too narrow, so it needn't be nearer the real one than the gap without."], "caution": "Some of these results are doubtful; see the notes after them.", "structure": {"cell": {"a": 4.606, "c": 7.556}, "sites": [["Hg", "1a", 0, 0, 0], ["Cd", "1b", "1/3", "2/3", 0.4985], ["Te", "1a", 0, 0, 0.3747], ["Te", "1b", "1/3", "2/3", 0.8731]], "relaxed_in": "r²SCAN+rVV10", "starting_structure": "a calculated one from the Open Quantum Materials Database"}, "values": {"host_band_gap_eV": 0.61, "stable_charges": [0, -1], "transition_levels": [{"charges": "0/-1", "above_valence_band_eV": 0.04, "below_conduction_band_eV": 0.57, "kind": "shallow acceptor"}], "formation_energy_with_fermi_level_at_valence_band_top_eV": {"+1": 1.38, "0": 0.6, "-1": 0.64}, "formation_energy_with_fermi_level_in_mid_gap_eV": 0.34, "growth_for_these_energies": {"favours_the_defect": "most", "chemical_potentials_from_elements_at_0_K_eV": {"Li": -1.77, "Cd": -1.03}, "in_equilibrium_with": ["the phases into which the crystal would decompose, in its place", "elemental Te", "solid CdTe from the Materials Project", "solid Li₂Te from the Materials Project"]}}, "ground_state": {"method": "r²SCAN+rVV10", "program": "our DFT code", "energy_above_hull_meV_per_atom": 9, "magnetic_order": "none"}, "notes_on_the_results": {"notes": ["Charges from +1 to −1 were calculated, in a supercell of 48 atoms whose images lie 11.9 Å apart. There, at one mean-value k-point, away from Γ, VASP relaxed ten defect structures with PBEsol, and then, with r²SCAN+rVV10, the best at each charge that the defect held. A relaxation stops, often at its first step in the second functional, once it is predicted to gain under 4 meV more in the first or 8 meV in the second, and that gain is counted. One that runs out of steps may have up to 50 meV left. The size correction (after Kumagai and Oba) uses a static permittivity of 14.0 to 14.4 by axis, from our DFT code's perturbation theory with r²SCAN. That functional gives this crystal a direct gap of only 0.24 eV, so the permittivity is a rough one, from a coarse k-mesh that avoids the points of high symmetry.", "Aligned by the mean electrostatic potential, HSE06's valence-band top lies 0.20 eV below r²SCAN+rVV10's, and its conduction-band bottom 0.21 eV above r²SCAN+rVV10's, whose gap is 0.20 eV with the supercell's settings. Spin–orbit coupling is left out, and may narrow that gap by up to a few tenths of an eV. Unless it is said below, a deep level stays put while those edges move, so its depth changes by that edge's shift.", "The level (0/−1) is shallow: no deeper state of its hole was found by a search that began in PBEsol, and a hydrogen-like model with a calculated band mass of 0.63 free-electron masses binds it by roughly 0.042 eV. No positive state was found to be stable in the gap (though the crossing (+1/−1) lies only 0.37 eV inside the valence band).", "At a charge of −1, it has 4 Te at 2.72 to 2.76 Å, where Cd had 4 Te at 2.82 Å.", "At a charge of +1 it or the atoms near it can rearrange, but the best such structure that was found misses being stable by 0.78 eV where it comes nearest: it has 4 Te at 2.60 to 2.75 Å, where Cd had 4 Te at 2.82 Å, and lies 0.6 Å off the site, and 2 Te atoms have moved 0.9 to 1.0 Å off their sites, and two Te have formed a bond of 2.83 Å.", "These energies put the crystal 9 meV per atom above its competing phases of other formulas, which is within the functional's error, so it is taken as level with them, which narrows the chemical potentials' range or fixes them.", "Another form of this crystal is 5 meV per atom lower, so this one may be unstable to a distortion that this supercell can't hold.", "The remaining notes are on the crystal's structure and ground state.", "In r²SCAN+rVV10, a gap as narrow as this crystal's is often half the real one, or less."]}, "run_times": {"this_property": ["Our DFT code, r²SCAN single point, 2 runs (4 atoms): 4 s (75 k-points) and 8 s (320 k-points) on 4 vCPUs (AMD EPYC).", "Our DFT code, r²SCAN single point with band energies, 4 runs (4 atoms, 196 k-points): from 7 s (bands at 7 k-points) to 11 s (bands at 117 k-points) on 4 vCPUs (AMD EPYC), summing to 35 s.", "Our DFT code, HSE06 single point (4 atoms, 144 k-points): 26 s on 16 vCPUs (AMD EPYC).", "Our DFT code, HSE06 single point with band energies (4 atoms, 144 k-points, bands at 4 k-points): 45 s on 16 vCPUs (AMD EPYC).", "Our DFT code, r²SCAN DFPT permittivity and Born charges with their ground state (4 atoms, 75 k-points): 2.5 min on 4 vCPUs (AMD EPYC).", "Our DFT code, r²SCAN DFPT Γ-point phonons with their ground state (4 atoms, 75 k-points): 6.7 min on 4 vCPUs (AMD EPYC).", "pydefect, finite-size charge corrections, 9 runs: 2 to 4 s each on 4 vCPUs, summing to 23 s.", "Its runs, timed or not, include those on the perfect crystal, and any on an element, but not those behind its hull of competing phases."]}}